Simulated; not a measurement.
{"formula": "Ca2Nb2O7", "space_group": "Fd-3m", "property": "dielectric response", "method": {"name": "r²SCAN perturbation theory, at 0 K", "program": "dft"}, "notes": ["The indices and the reflectance, at normal incidence, hold well below the gap and above the vibrations, and the polarisability is by Clausius and Mossotti's relation.", "Tensors have x along a and y in the plane of a and b, and a Born tensor is that of the atom at its site's listed position, with a row for each direction of the field. An element's sites are numbered in the structure's order.", "The listed frequencies are harmonic, at Γ and transverse, with each degenerate set given once, and a negative one is imaginary. Stability away from Γ wasn't calculated.", "The remaining notes are on the crystal's structure and ground state.", "A real form can lie above another if it is made at high pressure or temperature. DFT can also misrank two forms, as r²SCAN puts rutile above anatase, and hcp Co above bcc.", "The gap in r²SCAN is typically 20 to 30% too narrow, by our tests."], "structure": {"origin_choice": 2, "cell": {"a": 10.435}, "sites": [["Ca", "16c", 0, 0, 0], ["Nb", "16d", 0.5, 0.5, 0.5], ["O", "8a", 0.125, 0.125, 0.125], ["O", "48f", 0.4325, 0.125, 0.125]], "relaxed_in": "r²SCAN", "starting_structure": "a calculated one from the Materials Project"}, "values": {"static_permittivity": null, "electronic_permittivity": 5.1, "ionic_permittivity": null, "refractive_index": 2.26, "principal_refractive_indices": [2.258, 2.258, 2.258], "birefringence": 0.0, "reflectance_below_the_gap": 0.149, "electronic_polarisability_Å3_per_formula_unit": 19.6, "static_permittivity_tensor": null, "electronic_permittivity_tensor": [[5.1, 0, 0], [0, 5.1, 0], [0, 0, 5.1]], "born_charges_e": [{"site": "Ca", "mean": 2.45, "tensor": [[2.45, 0.12, 0.12], [0.12, 2.45, 0.12], [0.12, 0.12, 2.45]]}, {"site": "Nb", "mean": 8.28, "tensor": [[8.28, 0.82, 0.82], [0.82, 8.28, 0.82], [0.82, 0.82, 8.28]]}, {"site": "O1", "mean": -2.39}, {"site": "O2", "mean": -3.18, "tensor": [[-1.95, 0, 0], [0, -3.79, -2.39], [0, -2.39, -3.79]]}], "infrared_active_frequencies_cm-1": [-76, 123, 197, 253, 350, 376, 531], "permittivity_that_each_adds": null, "other_optical_frequencies_cm-1": [-65, 101, 128, 163, 225, 236, 303, 308, 342, 366, 383, 413, 472, 479, 500, 546, 600, 878], "highest_polar_longitudinal_frequency_cm-1": 780}, "measured": ["Measured on Ca2Nb2O7 (P21): refractive index 2.17 (single crystal, greatest principal value).", "Measured on Ca2Nb2O7 (phase not stated): refractive index 1.97 (single crystal, least principal value)."], "ground_state": {"method": "r²SCAN", "program": "dft", "energy_above_hull_meV_per_atom": 39, "magnetic_order": "none"}, "notes_on_the_results": {"notes": ["The static permittivity is too unsure to count as a result. A vibration at Γ is imaginary, at 76i cm⁻¹, so in r²SCAN the crystal would distort, unless zero-point motion or heat holds it. The ions' response holds only at a minimum. Moving the atoms along the vibration at 76i cm⁻¹ would lower the space group to I4_1md, R3m or Ima2, or further, depending on how its components are combined. From the electrons and the real vibrations alone, the static permittivity would be 33.6.", "The lowest optical vibration's kinetic energy is 58% Nb and 37% O, and the highest one's 100% O.", "By site, the lowest vibration's kinetic energy is 58% Nb and 33% O2.", "The structure's symmetry forbids piezoelectricity.", "The remaining notes are on the crystal's structure and ground state.", "The crystal lies 39 meV per atom above another structure of this formula, in space group Pna2_1."], "on_the_method": {"known_error": "In our tests against measurements, in r²SCAN, electronic permittivities over 5, in transition metals' compounds, were typically 16% too high (12 crystals)."}}, "run_times": {"this_property": ["r²SCAN DFPT Γ-point phonons, permittivity and Born charges with their ground state (22 atoms, 4×4×4 k-mesh, 4×4×4 k-mesh for the field's response in a reduced basis): 6.3 min on 16 vCPUs (Intel Xeon)."]}}